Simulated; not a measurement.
{"formula": "Sm(HSeO3)(SeO3)·2H2O", "space_group": "P2_12_12_1", "property": "refractive index and optical absorption", "method": {"name": "r²SCAN+rVV10 by independent particles, moved to HSE06's gap, without excitons, local fields, phonons or spin–orbit coupling", "program": "our DFT code", "known_error": "We have no test with 4f electrons held in the core, and in our tests on 54 other crystals with direct gaps over 1.2 eV, it missed the refractive index measured below the gap by 3% on average."}, "notes": ["Local fields would lower the index and the absorption most for light polarised perpendicular to its layers. In our tests on four layered semiconductors, that index less the one within the layers was 0.2 to 0.6 too high, so a large birefringence may be half the real one, and a small one many times too small or of the wrong sign. The 4f electrons of Sm are held in the core, so every transition from or to them is missing, and the real crystal can absorb light below these onsets.", "Coordinates of k are in the reciprocal axes of the conventional cell.", "The remaining notes are on the crystal's structure and ground state.", "Sm is calculated as trivalent, with its 4f electrons held in the core, so their moment and levels are left out. Its PAW file is pslibrary's, regenerated with an added f projector that was set by agreement with VASP.", "Sm's empty 4f level may really lie below the conduction band, and narrow the gap.", "The gap in r²SCAN+rVV10 is usually too narrow, unless a real 4f level lies inside it."], "caution": "The crystal's structure or ground state is in some doubt; see the notes after the results.", "structure": {"cell": {"a": 6.717, "b": 6.994, "c": 16.064}, "sites": [["Sm", "4a", 0.124, 0.1638, 0.2184], ["H", "4a", -0.0469, 0.7153, 0.6111], ["H", "4a", -0.0116, 0.9023, 0.9508], ["H", "4a", 0.0507, 0.473, 0.0869], ["H", "4a", 0.1106, 0.2857, 0.0357], ["H", "4a", 0.2159, 0.0782, 0.9136], ["Se", "4a", 0.1362, 0.368, 0.4237], ["Se", "4a", 0.1562, 0.3262, 0.7254], ["O", "4a", 0.0282, 0.8416, 0.7034], ["O", "4a", 0.077, 0.9704, 0.1052], ["O", "4a", 0.057, 0.2825, 0.5225], ["O", "4a", 0.1321, 0.1568, 0.3718], ["O", "4a", 0.0973, 0.1396, 0.9358], ["O", "4a", 0.1286, 0.355, 0.0882], ["O", "4a", 0.1923, 0.8434, 0.2687], ["O", "4a", 0.1918, 0.4883, 0.254]], "relaxed_in": "r²SCAN+rVV10", "starting_structure": "a calculated one from the Materials Project"}, "values": {"refractive_index_at_long_wavelengths": 1.73, "electronic_permittivity": 2.98, "refractive_index_at_589_nm": 1.75, "refractive_index_at_589_nm_by_polarisation": {"along a": 1.75, "along b": 1.77, "along c": 1.72}, "birefringence_at_long_wavelengths": 0.047, "birefringence_at_589_nm": 0.05, "abbe_number": 44, "onset_of_direct_absorption_at_1_per_μm_eV": 6.08, "onset_above_band_gap_eV": 0.08, "onset_of_direct_absorption_at_10_per_μm_eV": 6.33, "direct_absorption_at_589_nm_per_μm": 0, "efficiency_of_an_ideal_solar_cell_0.5_μm_thick_by_direct_absorption_percent": 0.0}, "ground_state": {"method": "r²SCAN+rVV10", "program": "our DFT code", "energy_above_hull_meV_per_atom": 6, "magnetic_order_without_4f_moments": "none"}, "notes_on_the_results": {"notes": ["Every transition is moved up by 1.08 eV, which makes the least direct gap 6.04 eV, as in HSE06. The band gap in HSE06 is 6.00 eV, and without phonons nothing is absorbed between the two.", "The transition across r²SCAN+rVV10's least direct gap, at a point near k = (0, 0.39, 0.08), is weak: its Kane energy 2|p|²/m is 0.03 eV, as a mean over polarisations (0.02 along a, 0.05 along b and 0.03 along c). Several states lie at each end, and the Kane energy is summed over those at one end. The first transition at that point whose mean Kane energy is 1 eV or more lies 0.42 eV higher.", "Some polarisation reaches 1 per μm at 6.06 eV, and at 6.18 eV all of them do, a spread of 0.12 eV. By axis, it is first reached at 6.18 eV along a, 6.06 eV along b and 6.09 eV along c.", "Up to 13 eV, the mean ε₂, smoothed by 0.1 eV, has peaks of 3.0 at 7.0 eV, 2.8 at 8.0 eV, 3.0 at 9.0 eV and 3.2 at 11.4 eV.", "The onsets share the error of HSE06's gap. In our tests on crystals other than halides to which it gave 4 to 6 eV, HSE06 missed 14 measured band gaps by 0.4 eV on average, nearly always too narrow, and 28 edges of absorption by as much, either way.", "The remaining notes are on the crystal's structure and ground state.", "The crystal's relaxation moved far from the starting structure.", "Started from a learned potential's guess instead, DFT relaxes the crystal into another form, with space group P2_12_12_1 and 11.63 Å³ per atom, which is 16 meV per atom lower, and which the energy above the hull doesn't count."]}, "run_times": {"this_property": ["Our DFT code, HSE06 single point with band energies (64 atoms, 8 k-points, bands at 5 k-points): 6.1 min on 32 vCPUs (AMD EPYC).", "Our DFT code, r²SCAN+rVV10 single point with independent-particle optics (64 atoms, 24 k-points, 383 bands, k·p interpolation between the k-points): 1.8 min on 16 vCPUs (AMD EPYC).", "Our DFT code, r²SCAN+rVV10 single point with independent-particle optics (64 atoms, 24 k-points, 1 k-point for the optics, 131 empty bands): 97 s on 16 vCPUs (AMD EPYC).", "Together these used 4.2 vCPU-hours."]}}